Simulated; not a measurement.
{"formula": "Nb3Br8", "space_group": "R-3m", "property": "a first look at the phonon spectrum and its stability", "method": {"name": "harmonic phonons in a learned potential, starting from the crystal as relaxed in r²SCAN+rVV10", "program": "the learned potential PET-OMat", "settings": {"potential": "PET-OMat"}, "run_in": "PET-OMat", "by_quantity": ["standard entropy: PET-OMat, harmonic, on a structure that the potential relaxed and DFT didn't, at 298 K", "heat capacity: PET-OMat, harmonic, at constant volume, on a structure that the potential relaxed and DFT didn't, at 298 K", "highest phonon at Γ without LO–TO splitting: PET-OMat, harmonic, on a structure that the potential relaxed and DFT didn't"], "in_general": "The potential, and not DFT, relaxes the crystal. Force constants come from moving each atom in a supercell. A potential has no electric fields or spins, so the LO–TO splitting is missing. In PET-MAD, 14 of 217 non-magnetic crystals known at room temperature have imaginary modes, and nine in ten of the stable ones' entropies lie within 8% of measured ones (CRC Handbook; Robie and Hemingway, 1995). The potential gives the forces, and no DFT is run. Our own scripts relax the crystal, and find the force constants and frequencies at the calculated wavevectors. phonopy interpolates, and the scripts sum over its modes.", "caveats": ["The potential has no electric fields, so a polar insulator's LO–TO splitting is missing, and the top of its spectrum may be too low. PET-OMat learned no dispersion forces, so the low modes that move whole layers, chains or molecules are unsure."]}, "notes": ["Dispersion: every mode's frequency in cm⁻¹ along three lines from Γ, in the reciprocal axes of the conventional cell, up to the wave that doubles the primitive cell. A point with * is interpolated."], "caution": "Some of these results are doubtful; see the notes after them.", "values": {"has_no_imaginary_phonon_by_a_learned_potential": true, "lowest_optical_phonon_at_Γ_(negative_if_imaginary)_by_a_learned_potential_in_cm⁻¹": 12, "highest_phonon_at_Γ_without_the_LO_shift_by_a_learned_potential_in_cm⁻¹": 291, "lowest_phonon_among_the_waves_that_double_the_cell_(negative_if_imaginary)_by_a_learned_potential_in_cm⁻¹": 2, "most_imaginary_phonon_(negative_or_0_if_there_is_none)_by_a_learned_potential_in_cm⁻¹": 0, "top_of_the_phonon_spectrum_by_a_learned_potential_in_cm⁻¹": 291, "mean_phonon_frequency_by_a_learned_potential_in_cm⁻¹": 147, "ratio_of_the_lowest_phonon_gap's_upper_edge_to_its_lower_(1_if_there_is_no_gap)_by_a_learned_potential": 1.08, "zero-point_energy_by_a_learned_potential_in_meV_per_atom": 27.4, "vibrational_entropy_at_298_K_by_a_learned_potential_in_J/(K·mol_of_atoms)": 37.2, "harmonic_heat_capacity_at_298_K_by_a_learned_potential_in_J/(K·mol_of_atoms)": 23.7}, "structure": {"cell": {"a": 7.087, "c": 39.099}, "sites": [["Nb", "18h", 0.1343, 0.8657, 0.4154], ["Br", "6c", 0, 0, 0.2151], ["Br", "6c", 0, 0, 0.3648], ["Br", "18h", 0.1636, 0.8364, 0.9546], ["Br", "18h", 0.1666, 0.8334, 0.5398]], "relaxed_in": "r²SCAN+rVV10", "starting_structure": "a measured one from the Crystallography Open Database"}, "notes_on_the_results": {"notes": ["Harmonic phonons in the learned potential PET-OMat, which learned PBE, from moving each atom in a supercell at least 14 Å across. The potential itself relaxed the crystal, to 31.41 Å³ per atom (22% more than in r²SCAN+rVV10, with c 19% longer), and every value here is for that structure, which DFT didn't relax. The potential has no electric fields, so a polar insulator's LO–TO splitting is missing, and the top of its spectrum may be too low. PET-OMat learned no dispersion forces, so the low modes that move whole layers, chains or molecules are unsure. PET-OMat takes no spins as input, and learned mostly from parallel ones.", "Structure as PET-OMat, and not DFT, relaxed it: {\"group\": \"R-3m\", \"cell\": {\"a\": 7.183, \"c\": 46.384}, \"sites\": [[\"Nb\", \"18h\", 0.1349, 0.8651, 0.4144], [\"Br\", \"6c\", 0, 0, 0.2216], [\"Br\", \"6c\", 0, 0, 0.3715], [\"Br\", \"18h\", 0.165, 0.835, 0.9498], [\"Br\", \"18h\", 0.1649, 0.8351, 0.5475]]} Neighbours: Nb has 6 Br at 2.59 to 2.85 Å and 2 Nb at 2.91 Å [NbBr₆ octahedron, uneven bonds, angles 79 to 111°]. Br1 has 3 Nb at 2.85 Å. Br2 has 3 Nb at 2.60 Å. Br3 has 2 Nb at 2.71 Å (104° apart). Br4 has 2 Nb at 2.59 Å (68° apart).", "Stability: no mode is imaginary at the wavevectors that were calculated, and the interpolation finds none between them, though it can miss a weak instability to a uniform strain. But the mode of 2 cm⁻¹ at q = (0, 0, 3/2) is within the calculation's noise of zero, and so might be imaginary. Here q is in the reciprocal axes of the conventional cell.", "At Γ the optical modes are at 12 (×2), 19, 67 (×2), 67 (×2), 84, 93, 94 (×2), 95 (×2), 107, 107 (×2), 109, 113, 117 (×2), 120 (×2), 122 (×2), 126, 128, 129, 131, 133 (×2), 136 (×2), 145, 145 (×2), 147 (×2), 159, 159, 168 (×2), 170 (×2), 190 (×2), 193 (×2), 196, 198, 198, 200, 234 (×2), 237 (×2), 261, 263, 263 (×2), 264 (×2), 290 and 291 cm⁻¹. No mode elsewhere is higher.", "On the zone's boundary, where a wave doubles the cell, the lowest mode at each point is 2 cm⁻¹ at q = (0, 0, 3/2), 39 cm⁻¹ at q = (1/2, 0, 1/2) and 40 cm⁻¹ at q = (0, 1/2, 1). The softest has 70% of its kinetic energy on Br and 30% on Nb, and moves the atoms mostly perpendicular to c.", "Branches, with each element's share of their kinetic energy: 46 from 0 to 170 cm⁻¹ (88% Br, 12% Nb); 8 from 184 to 219 cm⁻¹ (52% Nb, 48% Br); 12 from 229 to 291 cm⁻¹ (70% Nb, 30% Br). The widest gap between them spans 14 cm⁻¹. The lowest gap runs from 170 to 184 cm⁻¹, and the frequency of its upper edge is 1.08 times that of its lower edge.", "The mean frequency is 147 cm⁻¹. By element it is 193 for Nb and 130 for Br. At 298 K the root-mean-square displacement along one axis, averaged over all directions, is 0.142 Å for Nb and 0.155 Å for Br. No displacement here counts as a value, and each may be far off, since they rest on a mode that is too near zero beside the calculation's noise.", "The zero-point energy is 27.4 meV per atom, and the vibrational free energy, with it, is −34 meV per atom at 298 K, −180 at 600 K and −433 at 1000 K. At 298 K the entropy is 37.2 and the heat capacity at constant volume 23.7 J/(K·mol of atoms), which is 95% of 3R. These leave out anharmonicity, thermal expansion and any part of the electrons or spins.", "Along (ζ, 0, 0), ζ = 0: 0 (×3), 12 (×2), 19, 67 (×2), 67 (×2), 84, 93, 94 (×2), 95 (×2), 107, 107 (×2), 109, 113, 117 (×2), 120 (×2), 122 (×2), 126, 128, 129, 131, 133 (×2), 136 (×2), 145, 145 (×2), 147 (×2), 159, 159, 168 (×2), 170 (×2), 190 (×2), 193 (×2), 196, 198, 198, 200, 234 (×2), 237 (×2), 261, 263, 263 (×2), 264 (×2), 290, 291; ζ = 3/4*: 18, 22, 32, 35, 51, 55, 66, 67, 70, 71, 81, 88, 88, 90, 95, 96, 103, 104, 105, 107, 113, 118, 119, 120, 120, 122, 122, 128, 128, 129, 132, 135, 136, 138, 139, 141, 144, 147, 147, 148, 156, 156, 165, 166, 167, 168, 187, 188, 191, 193, 203, 204, 206, 208, 233, 234, 239, 241, 254, 255, 260, 261, 265, 266, 284, 285; ζ = 3/2: 40, 46, 50, 51, 52, 59, 65, 65, 77, 79, 82, 84, 86, 87, 95, 97, 102, 102, 103, 105, 109, 117, 117, 120, 120, 123, 127, 128, 129, 132, 134, 136, 136, 136, 139, 141, 143, 146, 147, 148, 151, 152, 162, 164, 164, 166, 186, 186, 191, 193, 209, 209, 215, 216, 229, 230, 242, 243, 249, 249, 256, 257, 269, 270, 276, 276.", "Along (ζ, ζ, 0), ζ = 0: as above; ζ = 1/3*: 46, 53, 53, 54, 65, 65, 66, 69, 70, 70, 82, 83, 84, 86, 99 (×2), 101, 101, 102, 103, 103, 108, 108, 124 (×2), 129 (×2), 130, 131, 134 (×2), 135, 136, 137 (×2), 141, 145 (×2), 148, 149, 149, 149, 160 (×2), 165, 165, 184, 185, 198, 198, 206 (×2), 216, 219, 229 (×2), 243, 244, 245, 246, 260 (×2), 270 (×2), 271, 272; ζ = 1/2: 40, 46, 50, 51, 52, 59, 65, 65, 77, 79, 82, 84, 86, 87, 95, 97, 102, 102, 103, 105, 109, 117, 117, 120, 120, 123, 127, 128, 129, 132, 134, 136, 136, 136, 139, 141, 143, 146, 147, 148, 151, 152, 162, 164, 164, 166, 186, 186, 191, 193, 209, 209, 215, 216, 229, 230, 242, 243, 249, 249, 256, 257, 269, 270, 276, 276.", "Along (0, 0, ζ), ζ = 0: as above; ζ = 3/4*: 1 (×2), 7, 12 (×2), 17, 67 (×2), 67 (×2), 84, 93, 94 (×2), 96 (×2), 107, 107 (×2), 109, 113, 117 (×2), 120 (×2), 122 (×2), 126, 128, 129, 131, 133 (×2), 137 (×2), 145, 145 (×2), 147 (×2), 159, 160, 168 (×2), 170 (×2), 190 (×2), 193 (×2), 196, 198, 198, 200, 234 (×2), 236 (×2), 261, 262, 263 (×2), 264 (×2), 290, 291; ζ = 3/2: 2 (×2), 12, 12 (×2), 14, 67 (×2), 67 (×2), 84, 93, 94 (×2), 96 (×2), 106, 107 (×2), 110, 113, 117 (×2), 120 (×2), 122 (×2), 126, 128, 129, 131, 133 (×2), 137 (×2), 145, 145 (×2), 147 (×2), 159, 160, 168 (×2), 170 (×2), 190 (×2), 193 (×2), 196, 198, 198, 200, 234 (×2), 236 (×2), 262, 262, 264 (×2), 264 (×2), 290, 291."]}, "run_times": {"this_calculation": ["The learned potential PET-OMat, relaxation, and finite-displacement phonons in a supercell (176 atoms, 132 displacements): 42 s on 4 vCPUs (AMD EPYC).", "phonopy, phonon spectrum and thermal properties from given force constants (22 atoms): 2 s on 4 vCPUs (AMD EPYC).", "phonopy, phonon dispersion from given force constants (22 atoms): 1 s on 4 vCPUs (AMD EPYC).", "Together these used 3.0 vCPU-minutes."]}}